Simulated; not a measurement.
{"formula": "CsCrP2Se4S3", "space_group": "C2", "property": "Bader charges", "method": {"name": "r²SCAN+rVV10, with Bader's analysis of the density", "program": "our DFT code", "known_error": "In our tests on over 100 crystals, our DFT code's and VASP's mean charges of an element differed by 0.01 e in the median, and by about 0.3 e at most, in perchlorates, where our DFT code's match a calculation with all the electrons."}, "notes": ["Sites are numbered by element in the order of the structure's list, and are given only where an element's atoms differ by 0.05 e or more.", "A Bader charge is not an oxidation state: in a salt it's usually smaller, and in an alloy it also counts how the atoms share the space.", "Our own script averages the atoms' charges, and gives any maximum of the density on a bond between two like atoms of a non-metal or metalloid to those atoms.", "The remaining notes are on the crystal's structure and ground state.", "Without a U, the gap in r²SCAN+rVV10 of a compound with moments on an open d shell can be several times too narrow.", "r²SCAN+rVV10 can choose the wrong magnetic order, or give one to a crystal that really has none."], "values": {"mean_charges_e": {"Cs": 0.84, "Cr": 1.32, "P": 0.98, "Se": -0.46, "S": -0.76}, "charges_of_unlike_sites_e": {"S1": -0.61, "S2": -0.84}, "mean_basin_volumes_Å3": {"Cs": 37.6, "Cr": 10.5, "P": 12.8, "Se": 32.7, "S": 28.9}}, "structure": {"cell": {"a": 8.895, "b": 9.803, "c": 6.797, "beta": 99.5}, "sites": [["Cs", "2a", 0, 0, 0], ["Cr", "2b", 0, 0.5731, 0.5], ["P", "4c", 0.1963, 0.2328, 0.5746], ["Se", "4c", 0.1529, 0.6028, 0.2187], ["Se", "4c", 0.1859, 0.7492, 0.6819], ["S", "2b", 0, 0.1036, 0.5], ["S", "4c", 0.1431, 0.4032, 0.7144]], "relaxed_in": "r²SCAN+rVV10", "starting_structure": "a calculated one from the Open Quantum Materials Database"}, "ground_state": {"method": "r²SCAN+rVV10", "program": "our DFT code", "energy_above_hull_meV_per_atom": 0, "magnetic_order": "antiferromagnetic"}, "run_times": {"this_property": ["Our DFT code, r²SCAN+rVV10 single point with Bader charges (22 atoms, 75 k-points, spin-polarised): 82 s on 16 vCPUs (Intel Xeon)."]}}